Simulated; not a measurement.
{"formula": "CsSnSe3", "space_group": "P-1", "property": "point defect", "of": {"defect": "Sn vacancy"}, "method": {"name": "r²SCAN+rVV10 supercell at one k-point, searched from several starting structures in PBEsol, corrected for its size, and set against HSE06's band edges", "program": "VASP 6.6.1, with our DFT code for the band edges and the permittivity, and pydefect 0.10.1 for the correction"}, "notes": ["Charges from +4 to −2 were calculated, in a supercell of 50 atoms whose images lie 12.0 Å apart. There, at one mean-value k-point, away from Γ, VASP relaxed 25 defect structures with PBEsol, and then, with r²SCAN+rVV10, the best at each charge that the defect held. A relaxation stops, often at its first step in the second functional, once it is predicted to gain under 4 meV more in the first or 8 meV in the second, and that gain is counted. One that runs out of steps may have up to 50 meV left. The size correction (after Kumagai and Oba) uses a static permittivity of 6.0 to 12.9 by axis.", "The remaining notes are on the crystal's structure and ground state.", "The gap in r²SCAN+rVV10 is typically 20 to 30% too narrow, by our tests."], "caution": "Some of these results are doubtful; see the notes after them.", "structure": {"cell": {"a": 7.13, "b": 7.112, "c": 8.08, "alpha": 93.55, "beta": 115.83, "gamma": 109.27}, "sites": [["Cs", "2i", 0.231, 0.1892, 0.3693], ["Sn", "2i", 0.2236, 0.5143, 0.9271], ["Se", "2i", 0.1851, 0.6228, 0.6148], ["Se", "2i", 0.228, 0.6986, 0.2115], ["Se", "2i", 0.3358, 0.2091, 0.9476]], "relaxed_in": "r²SCAN+rVV10", "starting_structure": "a calculated one from the Materials Project"}, "values": {"stable_charges": null, "transition_levels": null, "formation_energy_with_fermi_level_at_valence_band_top_eV": null, "formation_energy_with_fermi_level_in_mid_gap_eV": null}, "ground_state": {"method": "r²SCAN+rVV10", "program": "our DFT code", "energy_above_hull_meV_per_atom": 0, "magnetic_order": "none"}, "notes_on_the_results": {"notes": ["The band edges are HSE06's, by our DFT code, 1.9 eV apart. Aligned by the mean electrostatic potential, HSE06's valence-band top lies 0.33 eV below r²SCAN+rVV10's, and its conduction-band bottom 0.23 eV above r²SCAN+rVV10's, whose gap is 1.33 eV with the supercell's settings. These values leave out spin–orbit coupling, which hardly changes the ground state's gap. Unless it is said below, a deep level stays put while those edges move, so its depth changes by that edge's shift.", "The defect's levels aren't settled, since at a charge of +3 the whole cell rearranged. Started from the same rearrangement, the perfect supercell gains nothing that matters in PBEsol, so the rearrangement is the defect's own, and reaches too far for this cell.", "The study goes on without counting those runs of the defect, so none of the numbers below is settled. As the Fermi level rises through the gap, the defect's charge goes from +2 to 0, then −1, then −2. (+2/0) lies 0.85 eV above the valence-band top and 1.04 eV below the conduction-band bottom. It takes more than one electron at once (negative U), and there the charge +1 lies 0.17 eV higher. (0/−1) lies 1.45 eV above the valence-band top and 0.44 eV below the conduction-band bottom. (−1/−2) lies 1.57 eV above the valence-band top and 0.33 eV below the conduction-band bottom.", "At a charge of 0, one Se atom nearby moves 2.5 Å, into the empty site, and then has 4 Se at 2.38 to 2.79 Å. At a charge of −1, with one unpaired electron and 89% of the atoms' spin on three Se, one Se atom nearby moves 2.7 Å, into the empty site, and then has 4 Se at 2.52 to 2.71 Å. At a charge of +2, one Se atom nearby moves 2.5 Å, into the empty site, and then has 4 Se at 2.34 to 2.71 Å, while one other Se atom moves 2.1 Å, and 7 atoms have between them formed 5 Se–Se bonds of 2.34 to 2.71 Å. At a charge of −2, one Se atom nearby moves 2.3 Å, into the empty site, and then has 3 Se at 2.41 to 2.79 Å.", "Formation energy, not settled: 1.24 eV with the Fermi level in mid-gap (−0.45 eV at the valence-band top and 0.47 eV at the conduction-band bottom), under the conditions of growth that favour the defect most, with a chemical potential, counted from the element at 0 K, of −1.45 eV for Sn, in equilibrium with solid CsSe₄ from the Materials Project and solid Cs₄Sn₂Se₇ (structure by analogy). Under the conditions that favour it least, it costs 0.42 eV more. Where the energy is below zero, the defect would form until it had moved the Fermi level.", "At a charge of +1 the defect can capture a hole from the valence-band top, which frees 1.01 eV. Its luminescence isn't settled, since its levels aren't, so these numbers are only for information. The atoms then move, by 10.3 amu^½ Å in mass-weighted distance, and give 0.73 eV to phonons, so the emission peaks at 0.29 eV. Of that relaxation, 0.12 eV is the correction for the cell's size, mostly for the ions' polarisation beyond it. The motion and its forces are only those within the cell. By the forces that set off that motion, the phonons' mean energy is 12 meV, and so the Huang–Rhys factor is 61. That makes the band 0.22 eV wide at half its height in the cold, and 0.46 eV at 300 K. The two states' parabolas cross 0.03 eV up, which is the classical barrier to capture without light. Any error in HSE06's gap passes into these energies. This capture is at the level (+2/+1), 1.01 eV above the valence-band top and 0.88 eV below the conduction-band bottom. That isn't among the levels above, since the state at a charge of +1 misses being stable by 0.17 eV where it comes nearest. In that state, with one unpaired electron and 91% of the atoms' spin on three Se, one Se atom nearby moves 2.6 Å, into the empty site, and then has 4 Se at 2.49 to 2.67 Å, while one other Se atom moves 2.1 Å, and 7 atoms have between them formed 5 Se–Se bonds of 2.43 to 2.67 Å.", "At a charge of +4, +3 and +2 at least one starting structure didn't settle, or rearranged the whole cell, and is left out.", "At a charge of 0, −1, +2 and −2 it has in effect become Se on Sn's site beside a vacancy of Se. No barrier to that change was calculated, so a plain vacancy may persist, with other levels. Only the nearest neighbours are listed, so longer bonds may be left out."], "on_the_method": {"known_error": "This sort of defect wasn't checked systematically, but donors' levels deeper than 0.1 eV were 0.4 eV from measured ones on average, and anion vacancies' 0.6 eV; formation energies were 0.5 eV off for Schottky and Frenkel pairs, nearly all in halides, and a like calculation of neutral oxygen vacancies was 0.8 eV off."}}, "run_times": {"this_property": ["Our DFT code, r²SCAN single point, 2 runs (10 atoms): 12 s (36 k-points) and 38 s (144 k-points) on 4 vCPUs (Intel Xeon 6975P-C).", "Our DFT code, r²SCAN single point with band energies, 4 runs (10 atoms): from 12 s (36 k-points, bands at 15 k-points) to 54 s (36 k-points, bands at 146 k-points) on 4 vCPUs (Intel Xeon), summing to 2.1 min.", "Our DFT code, HSE06 single point with band energies (10 atoms, 48 k-points, bands at 1 k-point): 1.9 min on 32 vCPUs (AMD EPYC).", "Our DFT code, r²SCAN DFPT Γ-point phonons, permittivity and Born charges with their ground state (10 atoms, 48 k-points, further k-points of its own for the field's response): 4.0 min on 4 vCPUs (AMD EPYC 9R45).", "pydefect, finite-size charge corrections, 28 runs: 2 to 4 s each on 4 vCPUs, summing to 68 s.", "Its runs, timed or not, include those on the perfect crystal, and any on an element, but not those behind its hull of competing phases."]}}